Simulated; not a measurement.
{"formula": "CoSi2", "space_group": "Fm-3m", "property": "optical response and colour of a metal", "method": {"name": "r²SCAN", "program": "dft", "known_error": "In our tests on 21 metals, its reflectance near 633 nm missed the measured one by 4 percentage points in the median, but by 19 to 28 in copper, TiN and AuAl₂, and in an earlier test by 38 in VN."}, "notes": ["The spectrum is that of independent particles, without local fields or spin–orbit coupling. The free electrons' damping isn't calculated, but taken as 0.1 eV. The transitions between bands are smeared by 0.1 eV, and their lifetimes, which would smooth peaks and dips, are left out.", "A reflectance is a flat surface's at normal incidence, and the colour is that of its mirror reflection in daylight. They and ε are means over polarisations. The film is free-standing and has that mean ε, and the sunlight is AM1.5G. The sphere is far smaller than the wavelength, and a value for a range is a mean over photon energy. The dip is the lowest clear local minimum from 390 to 750 nm, and its place is only rough.", "The lowest plasmon is taken as the first energy at which ε₁ rises through zero with an ε₂ under 2, or under 5 if that zero is sharp. The strongest peak of energy loss can lie far higher. Over 8 eV ε₁ often grazes zero, so the plasmon can be many eV wide, and another zero could have counted. Its energy hasn't been tested against measurement."], "values": {"unscreened_plasma_energy_of_free_electrons_eV": 6.55, "lowest_plasmon_eV": 21.2, "interband_onset_eV": null, "reflectance_percent": {"450 nm": 33, "550 nm": 25, "633 nm": 24, "650 nm": 29}, "permittivity_at_633_nm": {"ε1": 0.63, "ε2": 3.9}, "dip_in_reflectance": {"wavelength_nm": 600, "reflectance_percent": 20}, "interband_ε2": {"0.5 eV": 33, "0.75 eV": 25, "1 eV": 7.6, "1.25 eV": 3.9, "1.5 eV": 3.0, "2 eV": 3.4, "3 eV": 11, "5 eV": 8.7}, "colour_CIELAB": {"L*": 57, "a*": 3, "b*": -13, "C*": 13}, "sunlight_absorbed_by_an_opaque_piece_percent": 42, "daylight_through_a_10_nm_film_percent": 60, "absorption_of_a_small_sphere_in_water_um2_per_um3": {"400 to 700 nm": 16, "700 to 1350 nm": 12}, "mean_interband_ε2_from_800_to_2500_nm": 14}, "measured": ["The measured plasma energy is 5.8 eV, by ellipsometry and spectrophotometry, on an epitaxial film (Wu et al., Journal of Applied Physics, 1992).", "Measured: plasma energy 5.8 eV (optical)."], "structure": {"cell": {"a": 5.315}, "sites": [["Co", "4a", 0, 0, 0], ["Si", "8c", 0.25, 0.25, 0.25]], "relaxed_in": "r²SCAN", "starting_structure": "a measured one from the Crystallography Open Database"}, "ground_state": {"method": "r²SCAN", "program": "dft", "energy_above_hull_meV_per_atom": 0, "magnetic_order": "none"}, "notes_on_the_results": {"notes": ["The mean ε₁ first rises through zero at 1.92 eV, but with an ε₂ of 3.9 that is too damped to count as a plasmon. With such a loss a zero counts only if its width is under a fifth of its energy, and this one's is 0.42 eV. The lowest zero that is sharp, or has little loss, is the plasmon at 21.20 eV.", "Up to 8 eV, the mean ε₂ of the transitions between bands has local peaks of 39 at 0.6 eV, 16 at 3.4 eV, 11 at 4.6 eV and 22 at 6.0 eV. It is already over 1 at 0.3 eV, the lowest energy that is looked at, so no onset is given. A clear window, in which it stays under 1 just above the plasmon, is looked for only where the plasmon lies under 5 eV.", "Between 0.5 and 5 eV, a small sphere of it in water absorbs with its most prominent peak at 1.75 eV, where its cross-section for each volume is 45 μm² per μm³ and ε is −3.3 + 4.2i. The sphere's plasmon needs ε₁ near −3.5 and a small ε₂."]}, "run_times": {"this_property": ["r²SCAN single point with independent-particle optics (3 atoms, 12×12×12 k-mesh, 18 empty bands): 8 s on 4 vCPUs (AMD EPYC)."]}}